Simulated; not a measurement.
{"formula": "YOF", "space_group": "P2_1/c", "property": "thermal expansion", "method": {"name": "the quasi-harmonic approximation to first order (Grüneisen's relation), by finite displacements in r²SCAN", "program": "The DFT code for the forces and stresses, with our own scripts for the phonons and their sums", "known_error": "In our test of r²SCAN on 31 insulators without moments, mostly simple and all bonded in three dimensions, the mean coefficient near 300 K was typically 9% from the measured one, and nine in ten were within 20%, while the seven whose axes were compared, all uniaxial, were typically 1 × 10⁻⁶/K off along an axis and 4 at worst, which a crystal that expands more may exceed."}, "notes": ["The phonons are frozen waves at 2 special wavevectors, in supercells of up to 48 atoms, with the crystal pulled and pushed by up to 0.8%.", "The modes and the stiffness are kept as at 0 K, so above 300 K a real crystal's coefficient usually rises further than these do.", "The full quasi-harmonic approximation, which lets the crystal soften as it swells and here, as a simplification, takes each frequency as a straight line in the strain, tends to overshoot in insulators.", "The listed modes are at the volume of 0 K, and their Grüneisen parameters are for pressure from all sides. A single mode's is less sure than a group's, above all at a low frequency.", "Left out are defects, melting and other changes of phase, and any anharmonicity beyond the modes' shift with strain.", "A mean coefficient is over the directions, and at one temperature unless a range is named. The bulk moduli are Reuss's bound. Those at 0 and 300 K are the static lattice's at those temperatures' volumes, so they have only the softening that comes from swelling. The modes are grouped by frequency, and their Grüneisen parameters are weighted by heat capacity. Those, the thermal pressures and any compliances are at the volume of 0 K with zero-point motion, and the mean coefficient is the thermal pressure over three times the modulus there.", "Wavevectors q are in the reciprocal axes of the conventional cell.", "The remaining notes are on the crystal's structure and ground state.", "The gap in r²SCAN is typically 20 to 30% too narrow, by our tests."], "caution": "Some of these results are doubtful; see the notes after them.", "values": {"mean_linear_expansion_at_300_K_1e-6_per_K": 6.9, "expansion_by_axis_at_300_K_1e-6_per_K": {"a": 2.7, "b": 8.2, "c": 7.2}, "principal_expansions_at_300_K_1e-6_per_K": [-1.6, 8.2, 14.1], "mean_linear_expansion_by_temperature_1e-6_per_K": {"100 K": 1.8, "200 K": 5.3, "300 K": 6.9, "400 K": 7.6, "500 K": 8.0, "700 K": 8.3, "1000 K": 8.5, "1300 K": null}, "mean_linear_expansion_from_300_to_1000_K_1e-6_per_K": 8.1, "fully_quasi_harmonic_expansion_at_300_K_1e-6_per_K": 7.1, "mean_gruneisen_parameter_at_300_K": 1.08, "mean_frequency_by_third_of_the_modes_cm-1": {"lowest": 143, "middle": 280, "highest": 466}, "gruneisen_parameter_by_third_of_the_modes": {"lowest": 0.1, "middle": 1.8, "highest": 1.4}, "part_of_mean_expansion_by_third_of_the_modes_1e-6_per_K": {"lowest": 0.4, "middle": 4.0, "highest": 2.5}, "thermal_pressure_at_300_K_MPa_per_K": 2.6, "zero_point_swelling_percent_of_volume": 0.66, "volume_at_300_K_Å3_per_atom": 14.32, "density_at_300_K_g_per_cm3": 4.79, "static_bulk_modulus_GPa": 129, "bulk_modulus_at_0_K_GPa": 126, "bulk_modulus_at_300_K_GPa": 125, "heat_capacity_at_constant_pressure_at_300_K_J_per_K_mol_atoms": 20.8, "specific_heat_at_300_K_J_per_g_K": 0.505, "calculated_wavevectors": [{"at": "q = (1/4, 1/4, 0)", "percent_of_zone": 50.0, "modes_as_cm-1_and_gruneisen_parameter": [[64, 0.4], [72, -3.9], [86, -2.0], [122, -1.0], [129, 1.2], [146, 0.2], [149, 1.0], [159, 0.8], [173, 0.78], [184, 0.65], [196, 0.79], [199, 0.78], [213, 2.18], [233, 1.56], [239, 1.92], [257, 1.31], [265, 1.37], [270, 2.29], [281, 1.11], [286, 1.59], [306, 2.02], [322, 2.0], [336, 1.84], [338, 2.16], [346, 1.92], [355, 2.06], [386, 1.91], [389, 1.76], [399, 1.5], [401, 1.92], [489, 1.06], [502, 1.35], [525, 1.08], [558, 0.87], [605, 1.16], [610, 1.19]]}, {"at": "q = (1/4, 1/4, −1/2)", "percent_of_zone": 50.0, "modes_as_cm-1_and_gruneisen_parameter": [[98, 0.3], [106, -0.5], [114, 0.0], [127, -0.1], [133, 0.7], [143, -0.2], [151, -0.4], [156, 0.8], [166, 0.9], [172, 0.06], [184, 1.5], [200, 1.26], [227, 1.72], [232, 1.55], [241, 2.54], [256, 1.61], [259, 1.88], [265, 1.61], [275, 1.57], [286, 1.12], [314, 2.46], [329, 2.34], [341, 2.27], [347, 2.15], [378, 1.93], [386, 1.8], [403, 1.36], [405, 1.48], [437, 1.1], [439, 1.01], [445, 1.32], [447, 1.36], [561, 1.14], [563, 1.17], [574, 1.16], [581, 1.11]]}]}, "measured": ["Measured on YOF (phase not stated): density 5.18 g/cm³.", "Measured on YOF (rhombohedral, R-3m): density 5.23 g/cm³ (powder, X-ray density, X-ray diffraction).", "Measured on YOF (R-3m): volume 13.10 Å³/atom (diffraction)."], "structure": {"cell": {"a": 5.607, "b": 5.502, "c": 5.596, "beta": 99.7}, "sites": [["Y", "4e", 0.1953, 0.0245, 0.2863], ["O", "4e", 0.036, 0.7478, 0.51], ["F", "4e", 0.4468, 0.1868, 0.6422]], "relaxed_in": "r²SCAN", "starting_structure": "a calculated one from the Alexandria database"}, "ground_state": {"method": "r²SCAN", "program": "dft", "energy_above_hull_meV_per_atom": 6, "magnetic_order": "none"}, "notes_on_the_results": {"notes": ["As a check, a set that samples the zone more coarsely (4 special wavevectors, in supercells of up to 24 atoms) gives a mean coefficient of 7.1 × 10⁻⁶/K and a mean Grüneisen parameter of 1.11, both at 300 K. In one direction the two sets' coefficients differ by up to 1.5 × 10⁻⁶/K. Both sets were chosen from the lattice alone, since none of the learned potentials could guide the choice.", "By 1300 K its length in one direction has changed by over 1.7%, beyond which this first-order theory isn't trusted. At face value, and if the crystal stays solid, its mean coefficient is 8.6 × 10⁻⁶/K at 1300 K, which isn't counted as a result.", "In the coarser set of wavevectors, the Grüneisen parameters of the groups of modes differ by up to 0.11, and their mean frequencies by up to 1%.", "Modes with a negative Grüneisen parameter cancel 11% of what the rest adds to the mean coefficient. In the coarser set that share is 9%.", "In so low a symmetry the expansion's principal directions needn't be the cell's axes. That of the lowest coefficient lies at 32° to a, 90° to b and 49° to c, and that of the highest at 58° to a, 90° to b and 41° to c. At the rate that holds at 300 K, β changes by −0.85° for each 1000 K.", "In DFT the crystal has no imaginary mode at the wavevectors that were calculated for these numbers, at the volume that it has at rest. But in the learned potentials PET-OMAD, PET-MAD and PET-OMat, which relax the structure in place of DFT, the crystal has imaginary modes of 35i, 32i and 39i cm⁻¹ at rest or under a slight strain. None of the distortions that DFT tried, which a separate search in learned potentials chose and which were frozen in with nothing relaxed, lowers its energy by as much as 0.3 meV per atom. If it has a very soft mode after all, so few wavevectors miss what that adds.", "A separate calculation of its harmonic spectrum, by frozen waves, found no imaginary mode at its own wavevectors.", "The remaining notes are on the crystal's structure and ground state.", "The crystal lies 6 meV per atom above another structure of this formula, a measured one (COD 2106385) in space group R-3m."]}, "run_times": {"this_property": ["The learned potential PET-OMAD, relaxation, and quasi-harmonic phonons in supercells (12-atom unit cell): 90 s on 4 vCPUs (Intel Xeon).", "The learned potential PET-MAD, relaxation, and quasi-harmonic phonons in supercells (12-atom unit cell): 2.1 min on 4 vCPUs (Intel Xeon).", "The learned potential PET-OMat, relaxation, and quasi-harmonic phonons in supercells (12-atom unit cell): 2.5 min on 4 vCPUs (AMD EPYC).", "The learned potential PET-MAD, search for soft phonons and shears in small supercells, with nothing relaxed (12-atom unit cell, 8 irreducible q-points): 38 s on 4 vCPUs (AMD EPYC).", "The learned potential PET-OMat, search for soft phonons and shears in small supercells, with nothing relaxed (12-atom unit cell, 8 irreducible q-points): 29 s on 4 vCPUs (AMD EPYC).", "r²SCAN single point, 339 runs: from 9 s (12 atoms, 126 k-points) to 37 s (24 atoms, 36 k-points) on 4 vCPUs (AMD EPYC), summing to 2.3 h.", "r²SCAN single point, 293 runs: from 7 s (12 atoms, 224 k-points) to 32 s (48 atoms, 18 k-points) on 16 vCPUs, summing to 76 min.", "Together these used 30 vCPU-hours."]}}